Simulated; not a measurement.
{"material": "Pnma TiSi(110) on P-6m2 WC(10-10)", "family": "joints between two conductors", "design": {"substrate": "WC", "film": "TiSi", "fit": 1}, "method": "One abrupt interface between two stoichiometric slabs in vacuum, at 0 K, with the film strained to the substrate. Indices are on the axes of each space group's standard setting. Each crystal was relaxed beforehand in r²SCAN+rVV10 in VASP. The learned potential PET-MAD ranked its faces and endings, and with D3 chose the arrangement, and but for magnetic metals and some other magnets set the film's thinning and inner displacements and each slab's far face, which DFT holds as they are. r²SCAN+rVV10 in our DFT code (PAW, 480 eV, dipole correction) relaxed up to 6 Å on each side of the interface, and the same atoms of each slab alone, for up to three pairs of endings. The values are those of the pair with the highest work of separation less the cost of its two cuts, which is the potential's less what the bare slabs gain in DFT.", "check_against_measurements": {"summary": "The works were compared with published values for 30 pairs. The 6 pairs of solid elements, whose values rest on estimated surface energies, were 0.27 J/m² off (root mean square), but the 24 of a metal on a carbide, nitride or boride, mostly measured as liquid drops and then raised by 28% (the median by which the solid metals' calculated surface energies exceed their liquids' measured surface tensions), were 1.3 J/m² too high on average, and their differences hardly beat predicting none (1.15 against 1.26 J/m²). The work functions of 41 faces, nearly all of elements, were 0.31 eV off, and 0.11 eV too low on average. Works between other compounds, and the distance, are unchecked. About a fifth of the library was added after this comparison: most of its magnets, ordered alloys and semimetals, every crystal of over 24 atoms, and those with Pr, Nd or a noble gas.", "properties": {"work of separation": {"bar": "missed, with an error in a change of 1.18 J/m², against a bar of 0.45 and 1.44 for predicting no change", "least_change_taken_as_resolved": "1.45 J/m²"}, "contact potential": {"bar": "missed, with an error in a change of 0.41 eV, against a bar of 0.30 and 0.82 for predicting no change", "least_change_taken_as_resolved": "0.45 eV"}}}, "warnings": ["Nothing tests how far the two crystals would react in time, or whether this interface could be grown. Other faces, endings or oxygen contents can give very different values."], "substrate": {"formula": "WC", "space_group": "P-6m2", "lattice_lengths_A": [2.905, 2.905, 2.833], "face": "(10-10)", "cells_in_the_ending": 1, "outer_planes_before_relaxing": "C, W at 0.8 Å, C at 2.5 Å", "on_the_relaxed_bare_face": "each element's outermost atom lies at a depth of 0.0 Å for C and 0.6 Å for W", "bare_work_function_eV": 5.47}, "film": {"formula": "TiSi", "space_group": "Pnma", "lattice_lengths_A": [6.5, 3.627, 4.988], "face": "(110)", "cells_in_the_ending": 1, "outer_planes_before_relaxing": "Ti, Si₂ at 0.6 Å, Ti at 1.1 Å, Ti at 1.6 Å", "on_the_relaxed_bare_face": "each element's outermost atom lies at a depth of 0.0 Å for Ti and 0.0 Å for Si", "note": "The lattice lengths are the unstrained crystal's, and the bare levels the strained film's.", "bare_work_function_eV": 4.12}, "fit": "2 cells of TiSi(110) on 9 of WC(10-10), with [1-1-1] along [1-210], in 74.1 Å² and 154 atoms; the film is strained by +3.5% and −3.7% in the plane and +0.1% along its normal", "values": {"work_of_separation_J_per_m2": 3.57, "shortest_distance_across_A": 1.85, "contact_potential_eV": -1.36}, "standard_errors": {"work_of_separation_J_per_m2": 0.04, "contact_potential_eV": 0.13, "shortest_distance_across_A": 0.04}, "definitions": {"work_of_separation_J_per_m2": "The energy to part the interface into two relaxed slabs, with the film still strained.", "shortest_distance_across_A": "The shortest distance between an atom of the substrate and one of the film.", "contact_potential_eV": "The film's work function less the substrate's, on the bare faces that join.", "standard_errors": "Rough allowances for tied endings, a field in a slab, charge in r²SCAN's bands or a semimetal's gap on the k-mesh. They aren't statistical, and leave out the method's own error."}, "search": ["the learned potential PET-MAD, with D3's dispersion, relaxed 32 placings of 2 pairs of endings, and has a work of separation of 3.43 J/m² for this one", "WC ends, before relaxing and in one cell of its face, in C, W at 0.8 Å, C at 2.5 Å", "TiSi ends, before relaxing and in one cell of its face, in Ti, Si₂ at 0.6 Å, Ti at 1.1 Å, Ti at 1.6 Å"], "other_endings": ["in the same DFT with TiSi ending in Si, Ti at 0.4 Å, Ti at 0.9 Å, Si₂ at 1.4 Å (the cut goes through a plane of Si₂, and leaves it partly filled, with Si), which ranks 0.18 J/m² behind: contact potential −1.10 eV and work of separation 3.49 J/m², with a bare work function of 4.37 eV for TiSi and Si–C nearest across (its joined cell's furthest atom, of Ti, moved 1.37 Å; less sure, for a rearranged joined cell)", "another pair of endings ties with the first, in this ranking or in the potential's alone, so its values could have come first"], "bonding": "shortest distance across 1.85 Å (Si–C, the film's atom first); contacts within 1.17 times their covalent radii and 0.7 Å of both atoms' shortest: Si–C 6.8 per nm² at 1.85–2.03 Å, Ti–C 16.2 per nm² at 2.10–2.57 Å, Ti–W 5.4 per nm² at 2.43–2.98 Å, Si–W 2.7 per nm² at 2.47–2.57 Å", "structure": {"cell_A": [[0.0, 8.715, 0.0], [-8.499, -2.905, 0.0], [0.0, 0.0, 38.4]], "symbols": "W C W C W C W C W C W C W C W C W C W C W C W C W C W C W C W C W C W C W C W C W C W C W C W C W C W C W C W C W C W C W C W C W C W C W C W C W C W C W C W C W C W C W C W C W C Ti Si Si Ti Ti Si Si Ti Ti Si Si Ti Ti Si Si Ti Ti Si Si Ti Ti Si Si Ti Ti Si Si Ti Ti Si Si Ti Ti Si Si Ti Ti Si Si Ti Ti Si Si Ti Ti Si Si Ti Ti Si Si Ti Ti Si Si Ti Ti Si Si Ti Ti Si Si Ti", "substrate_atoms": 90, "positions_from_the_learned_potential_A": [[-5.67, -0.0, 7.38], [-4.25, 1.45, 8.1], [-5.67, 1.45, 9.81], [-4.25, -0.0, 10.66], [-5.67, 0.0, 12.34], [-4.25, 1.45, 13.17], [-5.66, 1.44, 14.84], [-4.26, -0.0, 15.7], [-5.65, -0.02, 17.4], [-4.29, 1.49, 18.24], [-5.67, 2.9, 7.38], [-4.25, 4.36, 8.1], [-5.67, 4.36, 9.81], [-4.25, 2.9, 10.66], [-5.67, 2.9, 12.34], [-4.25, 4.36, 13.17], [-5.66, 4.37, 14.83], [-4.21, 2.91, 15.64], [-5.65, 2.89, 17.19], [-4.31, 4.31, 18.25], [-5.67, 5.81, 7.38], [-4.25, -1.45, 8.1], [-5.67, -1.45, 9.81], [-4.25, 5.81, 10.66], [-5.67, 5.81, 12.34], [-4.25, -1.45, 13.17], [-5.66, -1.45, 14.87], [-4.25, 5.81, 15.72], [-5.66, 5.81, 17.4], [-4.24, -1.42, 18.22], [-2.84, -0.0, 7.38], [-1.42, 1.45, 8.1], [-2.83, 1.45, 9.81], [-1.42, -0.0, 10.66], [-2.83, 0.0, 12.34], [-1.42, 1.45, 13.17], [-2.82, 1.45, 14.86], [-1.41, 0.0, 15.71], [-2.84, -0.0, 17.36], [-1.45, 1.44, 18.22], [-2.84, 2.9, 7.38], [-1.42, 4.36, 8.1], [-2.83, 4.36, 9.81], [-1.42, 2.9, 10.66], [-2.83, 2.9, 12.34], [-1.42, 4.36, 13.17], [-2.82, 4.36, 14.86], [-1.41, 2.91, 15.73], [-2.82, 2.95, 17.4], [-1.41, 4.39, 18.3], [-2.84, 5.81, 7.38], [-1.42, 7.26, 8.1], [-2.83, 7.26, 9.81], [-1.42, 5.81, 10.66], [-2.83, 5.81, 12.34], [-1.42, 7.26, 13.17], [-2.83, 7.26, 14.87], [-1.43, 5.8, 15.71], [-2.85, 5.77, 17.43], [-1.42, 7.21, 18.24], [-0.0, -0.0, 7.38], [-7.09, -1.45, 8.1], [-0.0, 1.45, 9.81], [-7.09, 5.81, 10.66], [0.0, 0.0, 12.34], [-7.08, -1.45, 13.17], [-8.5, -1.45, 14.88], [-7.07, 5.81, 15.7], [-8.48, -2.89, 17.39], [-7.08, -1.46, 18.14], [-0.0, 2.9, 7.38], [-7.09, 1.45, 8.1], [-0.0, 4.36, 9.81], [-7.09, -0.0, 10.66], [0.0, 2.9, 12.34], [-7.08, 1.45, 13.17], [-0.0, 4.35, 14.86], [-7.09, -0.0, 15.72], [-8.49, -0.0, 17.46], [-7.04, 1.53, 18.11], [-0.0, 5.81, 7.38], [-7.09, 4.36, 8.1], [-0.0, 7.26, 9.81], [-7.09, 2.9, 10.66], [0.0, 5.81, 12.34], [-7.08, 4.36, 13.17], [-0.0, 7.27, 14.86], [-7.1, 2.9, 15.62], [-0.02, 5.8, 17.36], [-7.03, 4.29, 18.06], [-0.71, 3.0, 31.02], [-7.47, -1.91, 31.0], [-3.65, -0.71, 30.79], [-6.1, 0.12, 30.16], [-3.47, 1.63, 29.67], [-1.64, -0.32, 29.59], [-1.98, 3.53, 28.99], [-0.28, 1.58, 28.63], [-8.25, 1.62, 28.2], [-6.61, -0.33, 27.74], [-2.6, 0.66, 27.5], [-0.84, 7.35, 27.12], [-2.45, 3.01, 26.56], [-0.65, 0.96, 26.19], [-0.93, 4.91, 25.93], [-7.78, 0.04, 25.51], [-2.99, 0.07, 25.03], [-1.35, 6.81, 24.61], [-1.59, 2.07, 24.36], [-8.29, 5.79, 24.11], [-1.43, 4.37, 23.41], [-8.13, -0.61, 22.93], [-4.2, 0.46, 22.74], [-2.52, 7.22, 22.3], [-2.01, 1.49, 21.99], [-0.2, 8.36, 21.78], [-0.65, 3.41, 21.02], [-7.35, -1.49, 20.25], [-4.58, 0.07, 20.18], [-7.11, 0.9, 19.86], [-2.87, 1.87, 19.61], [-1.42, -0.07, 19.78], [-4.96, 5.9, 31.02], [-3.22, 3.9, 31.0], [-7.9, 2.2, 30.79], [-1.85, 5.93, 30.16], [-7.72, 4.54, 29.67], [-5.89, 2.58, 29.59], [-6.23, 6.44, 28.99], [-4.53, 4.48, 28.63], [-4.0, -1.29, 28.2], [-2.36, 5.48, 27.74], [-6.85, 3.56, 27.5], [-5.09, 1.54, 27.12], [-6.7, 5.91, 26.56], [-4.9, 3.86, 26.19], [-5.18, -0.9, 25.93], [-3.53, 5.85, 25.51], [-7.24, 2.98, 25.03], [-5.6, 1.01, 24.62], [-5.83, 4.97, 24.36], [-4.06, 2.89, 24.02], [-5.67, -1.43, 23.43], [-3.89, 5.2, 22.95], [-8.45, 3.33, 22.75], [-6.73, 1.43, 22.32], [-6.26, 4.36, 21.98], [-4.43, 2.51, 21.58], [-4.95, 6.32, 21.09], [-3.09, 4.34, 20.18], [-0.76, 5.85, 20.17], [-3.11, 6.83, 19.73], [-7.57, 4.78, 19.8], [-5.77, 3.11, 19.6]], "relaxed_positions_A": [[-5.67, -0.0, 7.38], [-4.25, 1.45, 8.1], [-5.67, 1.45, 9.81], [-4.25, -0.0, 10.66], [-5.67, 0.0, 12.34], [-4.25, 1.45, 13.17], [-5.66, 1.44, 14.83], [-4.25, 0.0, 15.7], [-5.65, -0.0, 17.38], [-4.31, 1.48, 18.27], [-5.67, 2.9, 7.38], [-4.25, 4.36, 8.1], [-5.67, 4.36, 9.81], [-4.25, 2.9, 10.66], [-5.67, 2.9, 12.34], [-4.25, 4.36, 13.17], [-5.66, 4.37, 14.83], [-4.21, 2.91, 15.64], [-5.65, 2.89, 17.19], [-4.29, 4.32, 18.25], [-5.67, 5.81, 7.38], [-4.25, -1.45, 8.1], [-5.67, -1.45, 9.81], [-4.25, 5.81, 10.66], [-5.67, 5.81, 12.34], [-4.25, -1.45, 13.17], [-5.67, -1.45, 14.86], [-4.25, 5.81, 15.71], [-5.66, 5.81, 17.38], [-4.25, -1.42, 18.22], [-2.84, -0.0, 7.38], [-1.42, 1.45, 8.1], [-2.83, 1.45, 9.81], [-1.42, -0.0, 10.66], [-2.83, 0.0, 12.34], [-1.42, 1.45, 13.17], [-2.82, 1.45, 14.86], [-1.41, -0.0, 15.72], [-2.84, -0.0, 17.36], [-1.46, 1.44, 18.22], [-2.84, 2.9, 7.38], [-1.42, 4.36, 8.1], [-2.83, 4.36, 9.81], [-1.42, 2.9, 10.66], [-2.83, 2.9, 12.34], [-1.42, 4.36, 13.17], [-2.83, 4.36, 14.85], [-1.4, 2.91, 15.72], [-2.83, 2.94, 17.38], [-1.42, 4.4, 18.25], [-2.84, 5.81, 7.38], [-1.42, 7.26, 8.1], [-2.83, 7.26, 9.81], [-1.42, 5.81, 10.66], [-2.83, 5.81, 12.34], [-1.42, 7.26, 13.17], [-2.83, 7.26, 14.87], [-1.42, 5.81, 15.7], [-2.85, 5.78, 17.4], [-1.4, 7.21, 18.24], [-0.0, -0.0, 7.38], [-7.09, -1.45, 8.1], [-0.0, 1.45, 9.81], [-7.09, 5.81, 10.66], [0.0, 0.0, 12.34], [-7.08, -1.45, 13.17], [-8.5, -1.45, 14.87], [-7.07, 5.81, 15.69], [-8.47, -2.9, 17.39], [-7.07, -1.45, 18.13], [-0.0, 2.9, 7.38], [-7.09, 1.45, 8.1], [-0.0, 4.36, 9.81], [-7.09, -0.0, 10.66], [0.0, 2.9, 12.34], [-7.08, 1.45, 13.17], [-0.0, 4.35, 14.85], [-7.09, 0.0, 15.7], [-8.49, 0.0, 17.43], [-7.04, 1.52, 18.09], [-0.0, 5.81, 7.38], [-7.09, 4.36, 8.1], [-0.0, 7.26, 9.81], [-7.09, 2.9, 10.66], [0.0, 5.81, 12.34], [-7.08, 4.36, 13.17], [-0.0, 7.27, 14.85], [-7.1, 2.91, 15.62], [-0.02, 5.8, 17.34], [-7.01, 4.29, 18.05], [-0.79, 2.95, 31.07], [-7.55, -1.95, 31.05], [-3.74, -0.75, 30.83], [-6.19, 0.08, 30.21], [-3.55, 1.59, 29.72], [-1.72, -0.37, 29.64], [-2.06, 3.49, 29.04], [-0.36, 1.54, 28.68], [-8.34, 1.57, 28.25], [-6.69, -0.37, 27.79], [-2.69, 0.62, 27.55], [-0.92, 7.3, 27.17], [-2.53, 2.97, 26.6], [-0.73, 0.92, 26.24], [-1.01, 4.86, 25.98], [-7.86, -0.0, 25.56], [-3.08, 0.03, 25.08], [-1.42, 6.78, 24.65], [-1.66, 2.03, 24.39], [-8.34, 5.76, 24.15], [-1.48, 4.35, 23.43], [-8.18, -0.63, 22.97], [-4.24, 0.44, 22.76], [-2.57, 7.2, 22.3], [-2.05, 1.49, 21.98], [-0.22, 8.37, 21.79], [-0.68, 3.39, 21.03], [-7.38, -1.49, 20.25], [-4.61, 0.06, 20.17], [-7.14, 0.92, 19.84], [-2.89, 1.86, 19.59], [-1.42, -0.07, 19.78], [-5.04, 5.86, 31.07], [-3.3, 3.86, 31.05], [-7.99, 2.15, 30.83], [-1.94, 5.89, 30.21], [-7.8, 4.5, 29.72], [-5.97, 2.54, 29.64], [-6.31, 6.4, 29.04], [-4.61, 4.44, 28.68], [-4.09, -1.33, 28.25], [-2.45, 5.44, 27.79], [-6.94, 3.52, 27.55], [-5.17, 1.49, 27.17], [-6.78, 5.87, 26.6], [-4.98, 3.82, 26.24], [-5.26, -0.95, 25.98], [-3.61, 5.81, 25.56], [-7.33, 2.93, 25.08], [-5.66, 0.97, 24.65], [-5.9, 4.93, 24.39], [-4.12, 2.87, 24.06], [-5.73, -1.46, 23.45], [-3.94, 5.18, 22.97], [-8.5, 3.32, 22.78], [-6.78, 1.41, 22.33], [-6.31, 4.35, 22.0], [-4.46, 2.5, 21.61], [-4.99, 6.29, 21.08], [-3.11, 4.34, 20.17], [-0.8, 5.85, 20.14], [-3.13, 6.83, 19.73], [-7.58, 4.77, 19.78], [-5.74, 3.13, 19.6]], "largest_force_eV_per_A": 0.034}, "run_times": ["structure search with the learned potential PET-MAD and D3 (154 atoms): 216 s on 16 vCPUs (Intel Xeon).", "r²SCAN+rVV10 relaxation of a slab in our DFT code, 5 runs (64 to 154 atoms): 29 to 240 s each on 16 vCPUs (AMD EPYC, Intel Xeon).", "r²SCAN+rVV10 single point of a slab in our DFT code, 5 runs (64 to 154 atoms): 30 to 221 s each on 16 vCPUs (AMD EPYC, Intel Xeon)."]}